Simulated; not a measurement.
{"formula": "PbGa2Cl2F6", "space_group": "P-3m1", "property": "refractive index and optical absorption", "method": {"name": "r²SCAN+rVV10 by independent particles, moved to HSE06's gap, without excitons, local fields, phonons or spin–orbit coupling", "program": "dft", "known_error": "In our tests on 54 crystals with direct gaps over 1.2 eV, it missed the refractive index measured below the gap by 3% on average, while Abbe numbers were about a quarter too high, and absorption near the edge was often only half the measured."}, "notes": ["Local fields would lower the index and the absorption most for light polarised perpendicular to its layers. In our tests on four layered semiconductors, that index less the one within the layers was 0.2 to 0.6 too high, so a large birefringence may be half the real one, and a small one many times too small or of the wrong sign. If p, d or f levels of Pb form a band edge, spin–orbit coupling mixes them, which can shrink the spread between polarisations.", "The onsets share the error of HSE06's gap. In our tests on ten halides of Tl or Pb, HSE06 without spin–orbit coupling missed the measured gap by 0.3 eV on average, either way.", "In our tests on five halides of Tl or Pb, HSE06's gap with the coupling was 0.4 to 1.0 eV narrower than the measured one.", "The remaining notes are on the crystal's structure and ground state.", "Without spin–orbit coupling, the gap in r²SCAN+rVV10 of a halide of Tl or Pb is typically about 10% too narrow.", "With spin–orbit coupling a gap in r²SCAN+rVV10 is usually too narrow, so it needn't be nearer the real one than the gap without."], "caution": "Some of these results are doubtful; see the notes after them.", "structure": {"cell": {"a": 6.495, "c": 6.071}, "sites": [["Pb", "1a", 0, 0, 0], ["Ga", "2d", "1/3", "2/3", 0.3184], ["Cl", "2d", "1/3", "2/3", 0.6688], ["F", "6i", 0.1869, 0.8131, 0.2032]], "relaxed_in": "r²SCAN+rVV10", "starting_structure": "a calculated one from the Alexandria database"}, "values": {"refractive_index_at_long_wavelengths": 1.56, "electronic_permittivity": 2.43, "refractive_index_at_589_nm": 1.58, "refractive_index_at_589_nm_by_polarisation": {"across c": 1.56, "along c": 1.62}, "birefringence_at_long_wavelengths": 0.058, "birefringence_at_589_nm": 0.062, "abbe_number": 46, "onset_of_direct_absorption_at_1_per_μm_eV": 6.23, "onset_above_band_gap_eV": 0.02, "onset_of_direct_absorption_at_10_per_μm_eV": 6.56, "direct_absorption_at_589_nm_per_μm": 0, "efficiency_of_an_ideal_solar_cell_0.5_μm_thick_by_direct_absorption_percent": 0.0}, "ground_state": {"method": "r²SCAN+rVV10", "program": "dft", "energy_above_hull_meV_per_atom": 147, "magnetic_order": "none"}, "notes_on_the_results": {"notes": ["Every transition is moved up by 1.00 eV, which makes the least direct gap 6.20 eV, as in HSE06. That is also its band gap.", "The transition across r²SCAN+rVV10's least direct gap, at A, is allowed: its Kane energy 2|p|²/m is 1.17 eV, as a mean over polarisations (1.8 across c and 0.00 along c). That is summed over the 2 transitions within about 0.03 eV of the lowest.", "Some polarisation reaches 1 per μm at 6.21 eV, and at 6.51 eV all of them do, a spread of 0.29 eV. By axis, it is first reached at 6.21 eV across c and 6.51 eV along c.", "Up to 13 eV, the mean ε₂, smoothed by 0.1 eV, has 6 peaks, of which the lowest in energy and the most prominent are 1.3 at 6.8 eV, 2.6 at 9.0 eV, 3.3 at 10.8 eV and 2.4 at 12.1 eV.", "Spin–orbit coupling, which is left out, narrows the least direct gap by 0.39 eV, and may move the onsets by as much."]}, "run_times": {"this_property": ["HSE06 single point with band energies (11 atoms, 3×3×3 k-mesh, bands at 4 k-points): 20 s on 16 vCPUs (Intel Xeon).", "r²SCAN+rVV10 single point with independent-particle optics (11 atoms, 5×5×5 k-mesh, 91 bands, k·p interpolation between the k-points): 53 s on 4 vCPUs (Intel Xeon).", "r²SCAN+rVV10 single point with independent-particle optics (11 atoms, 5×5×5 k-mesh, 1 k-point for the optics, 26 empty bands): 29 s on 4 vCPUs (Intel Xeon).", "Together these used 11 vCPU-minutes."]}}